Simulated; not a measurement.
{"formula": "Ti5Rh4In", "space_group": "P4/mmm", "property": "magnetic moments under pressure", "method": {"name": "r²SCAN, from cells of slightly less and more volume with the shape and atoms relaxed, at 0 K", "program": "dft", "known_error": "In our tests of r²SCAN on three strongly magnetic metals, the net moment's fall with pressure was within 12% of the measured one in two of them, but three times too small in YFe₂, and in 29 crystals whose d ln m/d ln V was 1 or more, another meta-GGA found no magnetic order in half, and typically differed by a factor of two in the rest."}, "notes": ["The remaining notes are on the crystal's structure and ground state.", "r²SCAN can give a metal moments that are too large, or that the real one lacks, and can choose the wrong order."], "caution": "The crystal's structure or ground state is in some doubt; see the notes after the results.", "values": {"log_moment_slope_with_log_volume": 1.83, "hydrostatic_bulk_modulus_GPa": 160}, "structure": {"cell": {"a": 2.949, "c": 18.061}, "sites": [["Ti", "1a", 0, 0, 0], ["Ti", "2g", 0, 0, 0.1883], ["Ti", "2g", 0, 0, 0.3757], ["Rh", "2h", 0.5, 0.5, 0.1], ["Rh", "2h", 0.5, 0.5, 0.2767], ["In", "1d", 0.5, 0.5, 0.5]], "relaxed_in": "r²SCAN", "starting_structure": "a calculated one from the Alexandria database"}, "ground_state": {"method": "r²SCAN", "program": "dft", "energy_above_hull_meV_per_atom": 28, "magnetic_order": "antiferromagnetic", "kind_of_order_is_decided_in_this_method": false}, "notes_on_the_results": {"notes": ["With 2% less and more volume (steps of 0.02 in ln V), and the shape and atoms relaxed, in the same magnetic order, the pressure changes by +3.35 and −3.04 GPa, which is a bulk modulus of 160 GPa. Each 1% of volume changes a by 0.33% and c by 0.33%.", "The integral of the spin density's size, which is 0.29 μB per atom, changes by −3.44% when squeezed and by +3.87% when stretched, so d ln m/d ln V is 1.83.", "The remaining notes are on the crystal's structure and ground state.", "The magnetic order is undecided, since the lowest states are too close to rank with confidence."]}, "run_times": {"this_property": ["r²SCAN relaxation in a fixed cell, 5 runs (20 atoms, 288 k-points, spin-polarised): from 48 s (2 steps) to 2.2 min (5 steps) on 16 vCPUs, summing to 6.2 min."]}}